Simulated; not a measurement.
{"formula": "Y3RuCu2", "space_group": "P4/mmm", "property": "optical response and colour of a metal", "method": {"name": "r²SCAN", "program": "dft", "known_error": "In our tests on 21 metals, its reflectance near 633 nm missed the measured one by 4 percentage points in the median, but by 19 to 28 in copper, TiN and AuAl₂, and in an earlier test by 38 in VN."}, "notes": ["The spectrum is that of independent particles, without local fields or spin–orbit coupling. The free electrons' damping isn't calculated, but taken as 0.1 eV. The transitions between bands are smeared by 0.1 eV, and their lifetimes, which would smooth peaks and dips, are left out.", "A reflectance is a flat surface's at normal incidence, and the colour is that of its mirror reflection in daylight. They and ε are means over polarisations. The film is free-standing and has that mean ε, and the sunlight is AM1.5G. The sphere is far smaller than the wavelength, and a value for a range is a mean over photon energy. The dip is the lowest clear local minimum from 390 to 750 nm, and its place is only rough.", "r²SCAN puts the filled d bands of Cu too high, so any transitions from them begin too low, in a true metal by some tenths of an eV.", "The lowest plasmon is taken as the first energy at which ε₁ rises through zero with an ε₂ under 2, or under 5 if that zero is sharp. The strongest peak of energy loss can lie far higher. Over 8 eV ε₁ often grazes zero, so the plasmon can be many eV wide, and another zero could have counted. Its energy hasn't been tested against measurement."], "structure": {"cell": {"a": 3.431, "c": 10.397}, "sites": [["Y", "1a", 0, 0, 0], ["Y", "2g", 0, 0, 0.3405], ["Ru", "1d", 0.5, 0.5, 0.5], ["Cu", "2h", 0.5, 0.5, 0.168]], "relaxed_in": "r²SCAN", "starting_structure": "a calculated one from the Alexandria database"}, "values": {"unscreened_plasma_energy_of_free_electrons_eV": 4.69, "polarisation_of_plasmon_and_onset": "none, as they are those of the mean ε", "lowest_plasmon_eV": 11.92, "interband_onset_eV": null, "reflectance_percent": {"450 nm": 45, "550 nm": 52, "633 nm": 53, "650 nm": 53}, "permittivity_at_633_nm": {"ε1": -2.0, "ε2": 15}, "dip_in_reflectance": {"wavelength_nm": 400, "reflectance_percent": 31}, "interband_ε2": {"0.5 eV": 58, "0.75 eV": 30, "1 eV": 25, "1.25 eV": 20, "1.5 eV": 16, "2 eV": 15, "3 eV": 6.5, "5 eV": 9.5}, "plasmonic_quality_−ε1/ε2_at_633_nm": 0.13, "colour_CIELAB": {"L*": 77, "a*": -3, "b*": 8, "C*": 8}, "sunlight_absorbed_by_an_opaque_piece_percent": 42, "daylight_through_a_10_nm_film_percent": 32, "width_of_hyperbolic_range_eV": 0.0, "absorption_of_a_small_sphere_in_water_um2_per_um3": {"400 to 700 nm": 24, "700 to 1350 nm": 7.3}, "mean_interband_ε2_from_800_to_2500_nm": 27}, "ground_state": {"method": "r²SCAN", "program": "dft", "energy_above_hull_meV_per_atom": 6, "magnetic_order": "none"}, "notes_on_the_results": {"notes": ["The mean ε₁ first rises through zero at 2.92 eV, but with an ε₂ of 6.6 that is too damped to count as a plasmon. The lowest zero that is sharp, or has little loss, is the plasmon at 11.92 eV.", "Up to 8 eV, the mean ε₂ of the transitions between bands has a local peak of 11 at 4.5 eV. It is already over 1 at 0.3 eV, the lowest energy that is looked at, so no onset is given. A clear window, in which it stays under 1 just above the plasmon, is looked for only where the plasmon lies under 5 eV.", "At 633 nm, depending on the polarisation, it reflects 52% across c and 55% along c, a contrast of 3 points.", "Between 0.5 and 5 eV, a small sphere of it in water absorbs with its most prominent peak at 2.84 eV, where its cross-section for each volume is 38 μm² per μm³ and ε is −0.38 + 6.0i for the polarisation that absorbs most. By 5 eV that cross-section has risen further, to 55. The sphere's plasmon needs ε₁ near −3.5 and a small ε₂.", "From 4.09 eV to 4.63 eV, ε₁ is negative for one polarisation and positive for another, and that is the widest of several such stretches. But to count as hyperbolic it has to be larger in size than ε₂ in both, and no such range is 0.05 eV wide. Within that stretch it comes nearest at 4.36 eV, where ε is 2.0 + 11i across c and −1.1 + 10i along c."]}, "run_times": {"this_property": ["r²SCAN single point with independent-particle optics (6 atoms, 486 k-points, 101 bands, k·p interpolation between the k-points): 54 s on 4 vCPUs (AMD EPYC)."]}}